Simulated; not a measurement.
{"material": "amorphous Ta₀.₆Al₀.₄O₁.₈N₀.₂ on 4H-SiC", "family": "amorphous insulators on GaN and silicon carbide", "design": {"channel": "4H-SiC", "host": "Ta", "guest": "Al", "share": 0.4, "nitrogen": 0.1}, "what": "band alignment of amorphous Ta₀.₆Al₀.₄O₁.₈N₀.₂ on 4H-SiC(0001)", "method": "The line-up is the mean of 10 stacks in r²SCAN, and the insulator's edges are the median of 6 vibrating cells in dielectric-dependent PBE0. All were quenched with the learned potential PET-MAD. The channel's edges are HSE06's, with spin–orbit coupling. The code is our DFT code, but for the channel's lattice and spin–orbit shift and the permittivity, which are VASP's. The interfaces are abrupt, with no interlayer. A stack has a gap if r²SCAN gives it over 0.3 eV at its one k-point. The others are averaged in, and the barriers are unsound if they are the majority. The optical permittivity is from r²SCAN in VASP.", "check_against_measurements": {"summary": "Barriers for holes were compared with 18 photoemission values from three groups, mostly of simple oxides on GaN. A change of insulator within one group's values was 0.63 eV off, against 1.03 eV for predicting no change, but among the metal oxides alone it was hardly better than predicting no change. Barriers for electrons failed the same check (1.6 eV off, no better than no change), and oxynitrides, the interface's own dipole and the other properties are unchecked.", "properties": {"barrier for holes": {"bar": "missed, with an error in a change of 0.63 eV, where 0.5 was allowed and predicting no change gives 1.03", "least_change_taken_as_resolved": "0.65 eV"}}, "failed": {"barrier for electrons": "an error in a change of 1.63 eV, against a bar of 0.50 and 1.60 for predicting no change"}}, "known_limit": "Against 12 measured cases on GaN and SiC, ten of this method's conduction edges were within about 0.8 eV, as often high as low. MgO's was about 3 eV too low, and that of an oxide of Al and Ti 1.5 eV too high. So a change in the barrier for electrons between insulators was no better than predicting none.", "caveats": ["By our own rule, a cell is partly crystallised if its cations' strongest Bragg peak is over half a perfect crystal's. Glassy ones have 0.15 to 0.4 of it, and some lie between.", "The hybrid's gaps of these glasses can miss those of real films by about 2 eV either way. Silica's is 9.9 eV against a measured 8.9 (Afanas'ev and Stesmans, 2000), and MgO's barriers on GaN are 2.3 eV for holes and 0.1 for electrons, against a measured 1.2 and 2.8 (Supardan and colleagues, 2019)."], "percent_of_stacks_with_a_gap": 100.0, "channel_gap_ev": 3.137, "values": {"electron_barrier_ev": 0.389, "hole_barrier_ev": 1.931, "insulator_gap_ev": 5.456, "density_g_cm3": 5.786, "optical_permittivity": 3.58}, "standard_errors_of_sampling": {"electron_barrier_ev": 0.103, "hole_barrier_ev": 0.127, "insulator_gap_ev": 0.148, "density_g_cm3": 0.084, "optical_permittivity": 0.052}, "partly_crystallised_but_counted_with_the_rest": {"stacks": "0 of 10", "cells_of_the_glass": "0 of 6"}, "definitions": "The barrier for holes is the channel's valence edge less the insulator's, and that for electrons is the insulator's conduction edge less the channel's. By our own rule, the glass's valence edge passes over one filled level for every 20 anions, which in oxides usually puts it 0.2 to 0.7 eV under the highest, and with nitrogen can put it further. Its conduction edge passes over up to as many empty levels that are spread over fewer than ten atoms.", "run_times": ["r²SCAN and HSE06 on the channel's crystal in our DFT code (8 atoms): 8 s on 16 vCPUs (Intel Xeon).", "melt, quench and vibrations of the glass with PET-MAD, 6 runs (105 atoms): 2,579 to 3,092 s each on 4 vCPUs (AMD EPYC).", "r²SCAN relaxation of the glass in our DFT code, 6 runs (105 atoms): 155 to 717 s each on 16 vCPUs (AMD EPYC, Intel Xeon).", "levels of the glass in our DFT code, once with HSE06 and twice with dielectric-dependent PBE0, 6 runs (105 atoms): 257 to 639 s each on 16 vCPUs (AMD EPYC, Intel Xeon).", "melt and quench of the insulator on the channel with PET-MAD, 10 runs (279 atoms): 1,006 to 2,293 s each on 16 vCPUs (AMD EPYC).", "r²SCAN relaxation of the stack in our DFT code, 10 runs (375 atoms): 173 to 444 s each on 16 vCPUs (AMD EPYC, Intel Xeon)."]}